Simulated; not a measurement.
{"formula": "CuScOTe", "space_group": "P4/nmm", "property": "refractive index and optical absorption", "method": {"name": "r²SCAN by independent particles, moved to HSE06's gap, without excitons, local fields, phonons or spin–orbit coupling", "program": "dft", "known_error": "In our tests on 54 crystals with direct gaps over 1.2 eV, it missed the refractive index measured below the gap by 3% on average, while Abbe numbers were about a quarter too high, and absorption near the edge was often only half the measured."}, "notes": ["If p, d or f levels of Te form a band edge, spin–orbit coupling mixes them, which can brighten a weak or forbidden transition, though not one that parity forbids.", "The onsets share the error of HSE06's gap. In our tests on 80 compounds of Cu or Ag, HSE06 missed the measured gap by 0.35 eV on average, and was usually too narrow.", "The remaining notes are on the crystal's structure and ground state.", "r²SCAN puts Cu's and Ag's filled d levels too high, so such a compound's gap is typically 0.6 to 1.1 eV too narrow, and can close."], "caution": "Some of these results are doubtful; see the notes after them.", "values": {"refractive_index_at_long_wavelengths": 3.07, "electronic_permittivity": 9.45, "refractive_index_at_589_nm": 3.64, "refractive_index_at_589_nm_by_polarisation": {"across c": 3.69, "along c": 3.54}, "birefringence_at_long_wavelengths": 0.006, "birefringence_at_589_nm": 0.153, "abbe_number": null, "onset_of_direct_absorption_at_1_per_μm_eV": 2.11, "onset_above_band_gap_eV": 0.86, "onset_of_direct_absorption_at_10_per_μm_eV": 2.48, "direct_absorption_at_589_nm_per_μm": 0.99, "efficiency_of_an_ideal_solar_cell_0.5_μm_thick_by_direct_absorption_percent": 12.1}, "structure": {"origin_choice": 2, "cell": {"a": 3.794, "c": 9.343}, "sites": [["Cu", "2a", 0.75, 0.25, 0], ["Sc", "2c", 0.25, 0.25, 0.3984], ["O", "2b", 0.75, 0.25, 0.5], ["Te", "2c", 0.25, 0.25, 0.802]], "relaxed_in": "r²SCAN", "starting_structure": "a calculated one from the Open Quantum Materials Database"}, "ground_state": {"method": "r²SCAN", "program": "dft", "energy_above_hull_meV_per_atom": 100, "magnetic_order": "none"}, "notes_on_the_results": {"notes": ["Every transition is moved up by 0.76 eV, which makes the least direct gap 1.90 eV, as in HSE06. The band gap in HSE06 is 1.25 eV, and without phonons nothing is absorbed between the two.", "The transition across r²SCAN's least direct gap, at Γ, is weak: its Kane energy 2|p|²/m is 0.17 eV, as a mean over polarisations (0.26 across c and 0.00 along c). That is summed over the 2 transitions within about 0.03 eV of the lowest. The first transition at that point whose mean Kane energy is 1 eV or more lies 0.59 eV higher.", "The polarisations' onsets lie close together: their spread, from where one reaches 1 per μm to where all do, is 0.06 eV.", "Up to 9 eV, the mean ε₂, smoothed by 0.1 eV, has peaks of 10 at 3.3 eV, 19 at 4.0 eV and 12 at 6.7 eV.", "Light of 589 nm lies above the direct gap, so the index there is the real part of a complex one, which we haven't tested and which can change fast with the wavelength. The mean index rises by 0.4422 from 656 to 486 nm, for an Abbe number of 6.0, which doesn't count, since the crystal absorbs at or near those wavelengths.", "Sunlight (AM1.5G) offers 37.7 mA/cm² above the band gap of 1.25 eV, of which a film 500 nm thick on a mirror, with no reflection at its front, absorbs 14.1 by direct transitions. With only the radiative loss of a perfect absorber with that gap, a film's efficiency would be 12.1%. With so indirect a gap a real film also absorbs with a phonon's help, as silicon does, and could be far more efficient.", "Spin–orbit coupling, which is left out, narrows the least direct gap by 0.24 eV, and may move the onsets by as much. The absorption at 589 nm could then be much stronger."]}, "run_times": {"this_property": ["HSE06 single point with band energies (8 atoms, 147 k-points, bands at 9 k-points): 22 s on 16 vCPUs (AMD EPYC).", "HSE06 single point (8 atoms, 147 k-points): 15 s on 16 vCPUs (AMD EPYC).", "r²SCAN single point with independent-particle optics (8 atoms, 256 k-points, 128-point k-mesh for the optics, 90 bands, k·p interpolation between the k-points): 41 s on 4 vCPUs (AMD EPYC).", "r²SCAN single point with independent-particle optics (8 atoms, 256 k-points, 1 k-point for the optics, 22 empty bands): 13 s on 4 vCPUs (AMD EPYC).", "Together these used 13 vCPU-minutes."]}}